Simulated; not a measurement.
{"formula": "ScIr3B", "space_group": "Pm-3m", "property": "electric field gradients and quadrupole couplings", "method": {"name": "r²SCAN", "program": "dft", "known_error": "These runs use's own PAW data, which differ from the ground state's."}, "notes": ["The gradients are for atoms at rest. Vzz is the tensor's principal value of largest size. A coupling is the size of eQVzz/h, for the isotope's tabulated quadrupole moment Q (Stone, IAEA, INDC(NDS)-0833, 2021).", "Spin–orbit coupling is left out, which can move the gradients at and beside Ir. In our tests it moved some heavy elements' by next to nothing, and Bi's in Bi₂Se₃ by over half."], "values": {"sites": {"Sc": {"Vzz_1e21_V_per_m2": 0.0}, "Ir": {"Vzz_1e21_V_per_m2": -10.9, "asymmetry": 0.0, "Vzz_axis": "along ⟨100⟩ (towards a neighbouring B)", "isotope": "191Ir", "quadrupole_coupling_size_MHz": 215, "highest_NQR_line_MHz": 107}, "B": {"Vzz_1e21_V_per_m2": 0.0}}}, "structure": {"cell": {"a": 4.117}, "sites": [["Sc", "1a", 0, 0, 0], ["Ir", "3c", 0, 0.5, 0.5], ["B", "1b", 0.5, 0.5, 0.5]], "relaxed_in": "r²SCAN", "starting_structure": "a calculated one from the Materials Project"}, "ground_state": {"method": "r²SCAN", "program": "dft", "energy_above_hull_meV_per_atom": 92, "magnetic_order": "none"}, "notes_on_the_results": {"notes": ["Among the atoms of Ir, Vzz lies along 3 different directions.", "By Löwdin's projections in the DFT code, Ir's d orbitals hold 7.98 electrons, and dxy + dx²−y² − (dxz + dyz)/2 − dz² is +0.40, with z along the axis of Vzz. These counts move charge from anions to cations, so they compare only between sites with like neighbours, and to about 0.03 electron. A positive imbalance makes Vzz more positive, but uneven p orbitals, which aren't counted, often outweigh it.", "The gradient at Ir is less sure than the known error says."]}, "run_times": {"this_property": ["r²SCAN single point with electric field gradients (5 atoms, 5,488 k-points): 2.1 min on 4 vCPUs (Intel Xeon).", "r²SCAN single point with electric field gradients on a coarser k-mesh as a check (5 atoms, 2,916 k-points): 13 s on 4 vCPUs (Intel Xeon).", "r²SCAN single point (5 atoms, 1,372 k-points): 4 s on 4 vCPUs (Intel Xeon).", "Together these used 9.7 vCPU-minutes."]}}